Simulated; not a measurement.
{"formula": "BaCa2Mg3", "space_group": "P4/mmm", "property": "relaxed structure and formation energy", "method": {"name": "r²SCAN", "program": "dft", "known_error": "On alloys and other crystals with few anions or none in our tests, it missed measured formation enthalpies by 0.05 eV per atom and volumes by 1.5% on average. Its competing phases and elements may have used any of our builds. Put on one zero, their energies agreed within 0.13 meV per atom in nine of ten, but about one magnetic run in fifty ended in another state."}, "notes": ["A learned potential took the relaxation's first steps, and DFT finished it. No distortion of lower symmetry was looked for, except any that an order of spins or orbitals brings, so the crystal may be unstable against one.", "The hull is built from a list of measured and predicted phases of these elements, in the same method. Most of those were relaxed by a learned potential and then loosely by DFT, which in a few left the potential's cell as it was.", "The states at the Fermi level are averaged over about 0.1 eV.", "A label such as Mg1 counts that element's sites, in the structure's order.", "The formation energy is relative to bcc Ba, fcc Ca and hcp Mg.", "Our list of phases has no other structure of this formula, so none was compared."], "structure": {"cell": {"a": 4.073, "c": 12.522}, "sites": [["Ba", "1a", 0, 0, 0], ["Ca", "2g", 0, 0, 0.344], ["Mg", "1d", 0.5, 0.5, 0.5], ["Mg", "2h", 0.5, 0.5, 0.1978]], "relaxed_in": "r²SCAN", "before_relaxation": {"source": "a calculated one from the Alexandria database", "space_group": "P4/mmm", "cell": {"a": 4.1, "c": 12.268}, "sites": [["Ba", "1a", 0, 0, 0], ["Ca", "2g", 0, 0, 0.3468], ["Mg", "1d", 0.5, 0.5, 0.5], ["Mg", "2h", 0.5, 0.5, 0.1984]]}}, "values": {"formation_energy_eV_per_atom": -0.062, "energy_above_hull_meV_per_atom": 37, "cohesive_energy_eV_per_atom": 1.95, "band_gap_eV": 0.0, "states_at_fermi_level_per_eV_per_atom": 0.95, "unenhanced_sommerfeld_coefficient_mJ_per_K2_per_mol_of_atoms": 2.23, "density_g_per_cm3": 2.32, "volume_Å3_per_atom": 34.62, "magnetic_order": "none", "dimensions_of_bonding": 3, "is_polar": false, "nearest_neighbours_Å": {"Ca–Mg": 3.41, "Ba–Mg": 3.8}, "neighbours": {"Ba": "8 Mg at 3.80 Å, 4 Ba at 4.07 Å and 2 Ca at 4.31 Å", "Ca": "8 Mg (4 at 3.41 and 4 at 3.48 Å), 5 Ca (1 at 3.91 and 4 at 4.07 Å) and 1 Ba at 4.31 Å", "Mg1": "8 Ca at 3.48 Å", "Mg2": "4 Ca at 3.41 Å, 1 Mg at 3.78 Å and 4 Ba at 3.80 Å"}, "lowest_mixture_of_other_formulas": [{"formula": "CaMg2", "space_group": "P6_3/mmc", "share_of_atoms": 0.75, "formation_energy_eV_per_atom": -0.131, "structure_is_from": "the Materials Project"}, {"formula": "Ba", "share_of_atoms": 0.167}, {"formula": "Ca", "share_of_atoms": 0.083}], "energy_above_that_mixture_meV_per_atom": 37}, "notes_on_the_results": {"notes": ["The relaxed crystal is itself among the listed phases, one from Alexandria.", "No moments survive from a start with parallel spins. The first, coarse run had moments, which died in the relaxation."]}, "run_times": {"relaxation_and_ground_state": ["The learned potential PET-MAD, first guess at the structure, which DFT may not use (6 atoms): 13 s on 4 vCPUs (AMD EPYC).", "r²SCAN single point, 4 runs (6 atoms): from 9 s (144 k-points, light settings) to 15 s (144 k-points, spin-polarised, light settings) on 4 vCPUs (AMD EPYC), summing to 47 s.", "r²SCAN relaxation, 2 runs (6 atoms, 243 k-points, spin-polarised, 5 steps): 11 to 13 s each on 16 vCPUs (AMD EPYC).", "r²SCAN single point with band energies (6 atoms, 200 k-points, bands at 123 k-points): 19 s on 4 vCPUs (AMD EPYC).", "Together these used 12 vCPU-minutes."]}}